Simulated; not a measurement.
{"formula": "Li2AgNpS4", "space_group": "P2/m", "property": "orbital make-up of the electronic states", "method": {"name": "r²SCAN, with Löwdin's projections of the states", "program": "our DFT code", "known_error": "In our tests on 61 crystals, our DFT code and VASP agreed within 0.05 eV on a centre and 1 point on a share nine times in ten, but another choice of orbitals often changes a share by 10 to 60% of itself, and typically moves a centre by 0.1 eV, or by 0.3 for an early metal's d and 0.7 for a metal's p."}, "notes": ["Our DFT code projects the states on free atoms' orbitals, made orthogonal by Löwdin's method, and our own script averages over energy, so counts and shares are approximate.", "A shell's centre is the mean energy of the middle 80% of its filled states, over all its element's atoms, and its marks are the means around their 10% and 90% points. Its count includes its share of the bonds, so a formally empty shell has one too.", "Energies are from the Fermi level, and states are counted down to −12 eV, or −17 for Np 6d and S 3p. A shell may have gaps between its marks, so its centre is a mean and needn't be a level. Weight in a distant band can pull a mark far out, and the centre too.", "In reality the 5f states of Np are much changed by spin–orbit coupling and by correlation, which are left out, so their figures are only a rough guide.", "Densities of states are of both spins, and are converged to about 5%, except beside narrow peaks and in dips. Those at the Fermi level are averaged over about 0.1 eV, so beside a steep edge they take in its tail.", "The rest of the states lies in shells that aren't named, such as most elements' outer s, or in no orbital, as between the atoms. Most metals' empty p shells aren't projected on, so their neighbours' counts and shares take in part of that weight.", "The d shell of Np is wide enough to take in part of the neighbours' states, so its weight in the filled states and at the Fermi level can be too high.", "The remaining notes are on the crystal's structure and ground state.", "A partly filled 5f shell has several states in r²SCAN, and a calculation can end in one that is up to 0.1 eV per atom above the lowest, with another gap and another ranking of the magnetic orders.", "The ground state's moments on neptunium are the spins alone, without the orbital moments that spin–orbit coupling brings. The real moments on neptunium, and their order, may be quite different, or they may vanish.", "r²SCAN puts the filled 5f levels of neptunium too high and the empty ones too low, which can close a gap, and then makes its magnetic order unreliable.", "r²SCAN can give a metal moments that are too large, or that the real one lacks, and can choose the wrong order."], "caution": "The crystal's structure or ground state is in some doubt; see the notes after the results.", "values": {"filled_shells": {"Ag 4d": {"electrons_per_atom": 9.7, "centre_eV": -3.75, "lower_mark_eV": -4.7, "upper_mark_eV": -1.8}, "Np 6d": {"electrons_per_atom": 2.5, "centre_eV": null, "lower_mark_eV": null, "upper_mark_eV": -2.0}, "Np 5f": {"electrons_per_atom": 3.9, "centre_eV": -1.36, "lower_mark_eV": -2.6, "upper_mark_eV": -0.5}, "S 3p": {"electrons_per_atom": 4.7, "centre_eV": -2.73, "lower_mark_eV": -4.5, "upper_mark_eV": -0.9}}, "states_at_the_fermi_level_per_eV_per_atom": 0.23, "mean_states_per_eV_per_atom_in_ranges_from_the_fermi_level": {"−1.5 to 0 eV": 0.56, "−0.3 to 0 eV": 0.32, "0 to 0.3 eV": 0.27, "0 to 1.5 eV": 0.51}, "shares_at_the_fermi_level_percent": {"S 3p": 50, "Np 5f": 35, "Ag 4d": 11, "Np 6d": 1, "the rest": 4}, "states_at_the_fermi_level_per_eV_per_atom_of_its_element": {"Ag 4d": 0.2, "Np 6d": 0.023, "Np 5f": 0.65, "S 3p": 0.23}}, "structure": {"cell": {"a": 6.272, "b": 3.935, "c": 6.514, "beta": 107.56}, "sites": [["Li", "1a", 0, 0, 0], ["Li", "1e", 0.5, 0.5, 0], ["Ag", "1f", 0, 0.5, 0.5], ["Np", "1g", 0.5, 0, 0.5], ["S", "2m", 0.2657, 0, 0.7605], ["S", "2n", 0.2523, 0.5, 0.253]], "relaxed_in": "r²SCAN", "starting_structure": "a calculated one from the Alexandria database"}, "ground_state": {"method": "r²SCAN", "program": "our DFT code", "energy_above_hull_meV_per_atom": 64, "magnetic_order": "ferromagnetic", "kind_of_order_is_decided_in_this_method": false}, "notes_on_the_results": {"notes": ["Part of Np 6d lies far down, among the s bands, which pull its lower mark down to −12.6 eV, and can pull its centre too, which comes out at −5.03 eV, so neither is given as a value.", "Within 1.5 eV of the Fermi level the density of states, per eV and atom and averaged over about 0.1 eV, is highest (1.15) at the upper end of that range. Within 1.5 eV of the Fermi level it is lowest (0.20) at +0.45 eV.", "The remaining notes are on the crystal's structure and ground state.", "The magnetic order is undecided, since the lowest states are too close to rank with confidence."]}, "run_times": {"this_property": ["Our DFT code, r²SCAN single point with density of states (8 atoms, 324 k-points, 2,057-point k-mesh for the density of states, spin-polarised): 82 s on 16 vCPUs (Intel Xeon)."]}}